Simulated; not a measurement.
{"formula": "YMn2Ga4", "space_group": "I4/mmm", "property": "electric field gradients and quadrupole couplings", "method": {"name": "r²SCAN", "program": "dft", "known_error": "In our tests on 74 crystals, none a known magnet or with a U, 83 quadrupole couplings lay typically 10% from the measured ones, but small ones can be far off, and in four salts with nearly degenerate d orbitals Fe's Mössbauer splittings were mostly 1.6 to 3 times too large."}, "notes": ["The gradients are for atoms at rest. Vzz is the tensor's principal value of largest size. A coupling is the size of eQVzz/h, for the isotope's tabulated quadrupole moment Q (Stone, IAEA, INDC(NDS)-0833, 2021).", "The gradients are those of the magnetic state, whose order, uneven filling of the orbitals or slight distortion can give a site a gradient or an asymmetry that the structure's symmetry forbids. Where it makes a site's atoms differ, the largest is given. An NQR line leaves out the hyperfine field of that order, which would split it.", "The remaining notes are on the crystal's structure and ground state.", "r²SCAN can give a metal moments that are too large, or that the real one lacks, and can choose the wrong order."], "caution": "Some of these results are doubtful; see the notes after them.", "values": {"sites": {"Y": {"Vzz_1e21_V_per_m2": 5.58, "asymmetry": 0.0}, "Mn": {"Vzz_1e21_V_per_m2": -6.7, "asymmetry": 0.0, "isotope": "55Mn", "quadrupole_coupling_size_MHz": 53.4, "highest_NQR_line_MHz": 16.0}, "Ga": {"Vzz_1e21_V_per_m2": -2.81, "asymmetry": 0.92, "Vzz_axis": "at right angles to c", "isotope": "69Ga", "quadrupole_coupling_size_MHz": 11.6, "highest_NQR_line_MHz": 6.59}}}, "structure": {"cell": {"a": 6.634, "c": 5.285}, "sites": [["Y", "2a", 0, 0, 0], ["Mn", "4d", 0, 0.5, 0.25], ["Ga", "8h", 0.3045, 0.3045, 0]], "relaxed_in": "r²SCAN", "starting_structure": "a calculated one from the Alexandria database"}, "ground_state": {"method": "r²SCAN", "program": "dft", "energy_above_hull_meV_per_atom": 72, "magnetic_order": "antiferromagnetic"}, "notes_on_the_results": {"notes": ["By Löwdin's projections, Ga's p orbital along the axis of Vzz holds 0.88 electrons, and the two across it 0.78 each on average. These counts move charge from anions to cations, so they compare only between sites with like neighbours, and to about 0.03 electron. In our tests an imbalance of under 0.2 electron followed the gradient poorly.", "At Y and Mn, a coarser mesh of k-points may change the gradient by up to a quarter, or by 0.04 × 10²¹ V/m² where it is small.", "Where the asymmetry is near 1, Vzz's sign and axis say little."]}, "run_times": {"this_property": ["r²SCAN single point with electric field gradients, 2 runs (14 atoms, spin-polarised): 15 s (384 k-points) and 24 s (784 k-points) on 16 vCPUs (AMD EPYC).", "r²SCAN single point (14 atoms, 384 k-points, spin-polarised): 23 s on 16 vCPUs (Intel Xeon).", "Together these used 17 vCPU-minutes."]}}